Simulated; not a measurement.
{"property": "how strain changes a point defect's energies", "host": "C54 TiSi2", "formula": "TiSi2", "defect": "Sn on a site of Ti", "symbol": "Sn_Ti", "method": "Plane-wave PAW DFT, in a supercell of 96 sites with 4×4×4 k-points, Methfessel–Paxton smearing of 0.2 eV and the defect's own symmetry, at 0 K and without vibrations, dispersion or spin–orbit coupling. It started on that site and was rattled and relaxed, and no other site was searched. PBEsol relaxed the atoms to 0.005 eV/Å without strain, and to 0.01 at each strain of the series. r²SCAN and RPBE each moved the atoms again, without strain. Each method has its own lattice and elastic constants, and its cutoff's middle is 390 eV in PBEsol, 450 eV in r²SCAN and 390 eV in RPBE. Each relaxed cell was searched for lower electronic states of that symmetry. A strained one starts from the unstrained structure and magnetic order, so another form may come lower under strain. Dipoles come from the stress less the perfect supercell's, averaged over the defect's own symmetry.", "known_error": "On about 4×4×4 k-points the main method (PBEsol, or RPBE in Fe, Co and Ni) missed 63 measured volumes of solutes and vacancies in elemental metals by just over 25% of their mean size on average, with every clear sign right, which narrowly fails a mark that was set beforehand. It was worst in iron and for both vacancies that were checked, whose contractions came out about twice the measured ones. No compound was checked. The series' departures from straight lines depend on the k-mesh, and are unsure.", "definitions": "Strain and stress are positive in tension. The conventional cell's a lies along x and its b in the plane of x and y, and tensors are listed as xx, yy, zz, yz, xz and xy. The elastic dipole is minus the formation energy's slope in the strain, with the atoms' chemical potentials fixed. The relaxation volume is that energy's slope in the pressure, where 1 Å³ is 6.24 meV/GPa. It's the crystal's change of volume at a fixed number of sites. An atom's listed neighbours are only its nearest, and may leave out bonds that are over about a tenth longer. Under biaxial strain the crystal is a film on the named plane with a free face, and under uniaxial stress a bar along the named direction with free sides, both by linear elasticity.", "notes": ["In this host the slopes under biaxial strain or uniaxial stress may depend on the k-mesh. In three of eight repeats on a finer k-mesh in non-cubic metals, a single defect's slope under biaxial strain or uniaxial stress moved by 12 to 17%, while its volume held."], "host_crystal": {"space_group": "Fddd", "a_b_c_Å": {"PBEsol": [4.761, 8.179, 8.499], "r²SCAN": [4.779, 8.228, 8.52], "RPBE": [4.836, 8.321, 8.611]}, "volume_per_atom_Å3": {"PBEsol": 13.79, "r²SCAN": 13.96, "RPBE": 14.44}, "bulk_modulus_GPa": {"PBEsol": 151, "r²SCAN": 147, "RPBE": 133}, "elastic_constants_in_PBEsol_GPa": {"C11": 336, "C12": 31, "C13": 87, "C22": 338, "C23": 27, "C33": 428, "C44": 76, "C55": 111, "C66": 124}}, "structure_in_PBEsol": {"point_group_within_0.04_Å": "222", "in_words": "One Sn has 4 Si at 2.72 Å and 6 Si at 2.92 to 2.97 Å, and lies on a site of Ti, which in the perfect crystal has 10 neighbours at a mean 2.66 Å.", "nearest_atoms_Å": ["Sn 0.00 0.00 0.00", "Si -1.26 0.84 -2.26", "Si 1.26 0.84 2.26", "Si -1.26 -0.84 2.26", "Si 1.26 -0.84 -2.26", "Si -2.54 -1.45 -0.05", "Si -2.54 1.45 0.05", "Si 2.54 -1.45 0.05", "Si 2.54 1.45 -0.05", "Si 0.00 -2.97 0.00", "Si 0.00 2.97 0.00"]}, "Bader_charges_and_volumes_in_PBEsol": "Sn +0.18 e and 18.4 Å³; the perfect host's Si -0.54 e and 15.6 Å³; the perfect host's Ti +1.08 e and 10.2 Å³", "elastic_dipole_eV": {"PBEsol": [5.9, 9.2, 15.5, 0.0, 0.0, 0.0], "r²SCAN": [5.5, 10.9, 15.2, 0.0, 0.0, 0.0], "RPBE": [5.8, 10.1, 15.0, 0.0, 0.0, 0.0]}, "relaxation_volume_Å3": {"PBEsol": 10.2, "r²SCAN": 11.1, "RPBE": 11.8}, "slopes_of_the_formation_energy": {"meV_per_%_of_biaxial_strain": {"(0 0 1)": {"PBEsol": -109, "r²SCAN": -126, "RPBE": -119}}, "meV_per_%_of_strain_under_uniaxial_stress": {"[1 0 0]": {"PBEsol": -21, "r²SCAN": -20, "RPBE": -21}}}, "agreement_of_the_methods": "Each of the defect's volumes and slopes has 3 methods. Of the 3 that aren't close to zero, they agree on every sign, and their range is a median 13% of the largest size.", "series_in_PBEsol": {"hydrostatic_pressure": {"volume_change_%": [-1.5, 0.0, 1.5], "pressure_GPa": [2.35, 0.0, -2.19], "defect": {"change_in_formation_energy_meV": [145, 0, -145], "mean_distance_from_Sn_to_its_10_nearest_Si_Å": [2.832, 2.85, 2.869]}}, "biaxial_strain_on_(0 0 1)": {"strain_%": [-2.0, -1.0, 0.0, 1.0, 2.0], "stress_GPa": [-7.89, -3.73, 0.0, 3.33, 6.28], "volume_change_per_unit_strain": 1.73, "defect": {"change_in_formation_energy_meV": [166, 95, 0, -123, -271], "mean_distance_from_Sn_to_its_10_nearest_Si_Å": [2.805, 2.827, 2.85, 2.875, 2.901]}}, "uniaxial_stress_along_[1 0 0]": {"strain_%": [-1.0, 0.0, 1.0], "stress_GPa": [-3.27, 0.0, 3.06], "volume_change_per_unit_strain": 0.73, "defect": {"change_in_formation_energy_meV": [15, 0, -26], "mean_distance_from_Sn_to_its_10_nearest_Si_Å": [2.84, 2.85, 2.86]}}}, "run_times": ["PBEsol relaxation, in the DFT code (96 atoms): 10 s on 32 vCPUs (AMD EPYC).", "PBEsol relaxation and search for lower states of the perfect supercell, in the DFT code (96 atoms): 91 s on 32 vCPUs (AMD EPYC).", "PBEsol relaxation and search for lower states, in the DFT code (96 atoms): 186 s on 32 vCPUs (AMD EPYC).", "PBEsol relaxations and searches for lower states under strain of the perfect supercell, in the DFT code, 3 runs (96 atoms): 197 to 378 s each on 32 vCPUs (AMD EPYC).", "PBEsol relaxations and searches for lower states under strain, in the DFT code, 3 runs (96 atoms): 244 to 710 s each on 32 vCPUs (AMD EPYC, Intel Xeon).", "r²SCAN relaxation and search for lower states of the perfect supercell, in the DFT code (96 atoms): 160 s on 32 vCPUs (AMD EPYC).", "r²SCAN relaxation and search for lower states, in the DFT code (96 atoms): 203 s on 32 vCPUs (AMD EPYC).", "RPBE relaxation and search for lower states of the perfect supercell, in the DFT code (96 atoms): 89 s on 32 vCPUs (AMD EPYC).", "RPBE relaxation and search for lower states, in the DFT code (96 atoms): 154 s on 32 vCPUs (AMD EPYC)."]}